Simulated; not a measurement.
{"formula": "ZrTi7Co5", "space_group": "Imm2", "property": "relaxed structure and formation energy", "method": {"name": "r²SCAN", "program": "dft", "known_error": "On magnetic metals in our tests, it missed measured formation enthalpies by 0.08 eV per atom and volumes by 2% on average. Its competing phases and elements may have used any of our builds. Put on one zero, their energies agreed within 0.13 meV per atom in nine of ten, but about one magnetic run in fifty ended in another state."}, "notes": ["A learned potential took the relaxation's first steps, and DFT finished it. No distortion of lower symmetry was looked for, except any that an order of spins or orbitals brings, so the crystal may be unstable against one.", "The hull is built from a list of measured and predicted phases of these elements, in the same method. Most of those were relaxed by a learned potential and then loosely by DFT, which in a few left the potential's cell as it was.", "In our tests the cohesive energies of 22 transition metals missed by 0.4 eV per atom on average, and a compound carries its elements' errors in proportion.", "The states at the Fermi level are averaged over about 0.1 eV.", "A label such as Ti1 counts that element's sites, in the structure's order.", "The formation energy is relative to ω-Zr (lower in r²SCAN than its usual form), ω-Ti (lower in r²SCAN than its usual form) and ferromagnetic fcc Co (lower in r²SCAN than its usual form).", "Our list of phases has no other structure of this formula, so none was compared.", "r²SCAN puts the magnetic metals Cr, Fe and Co too low in energy beside many of their compounds, so one that has been made can seem unstable, most of all where that element is among its competing phases. In our tests, the formation energies of CoSb, Co₂P, Zr₂Co, HfCo₂, FeGe, FeSi and Cr₃Si lay about 0.1 to 0.2 eV per atom above measured ones, but those of Pt's alloys with Cr or Fe (CrPt₃, FePt, FePt₃ and Fe₃Pt) lay about as far below.", "r²SCAN can give a metal moments that are too large, or that the real one lacks, and can choose the wrong order."], "caution": "Some of these results are doubtful; see the notes after them.", "structure": {"cell": {"a": 5.058, "b": 8.679, "c": 8.637}, "sites": [["Zr", "2a", 0, 0, 0], ["Ti", "2a", 0, 0, 0.3301], ["Ti", "2a", 0, 0, 0.6471], ["Ti", "2b", 0, 0.5, 0.2746], ["Ti", "4d", 0, 0.3035, 0.5206], ["Ti", "4d", 0, 0.3439, 0.9914], ["Co", "2b", 0, 0.5, 0.7404], ["Co", "8e", 0.2466, 0.2514, 0.2572]], "relaxed_in": "r²SCAN", "before_relaxation": {"source": "a calculated one from the Alexandria database", "space_group": "Imm2", "cell": {"a": 5.077, "b": 8.665, "c": 8.602}, "sites": [["Zr", "2a", 0, 0, 0], ["Ti", "2a", 0, 0, 0.3315], ["Ti", "2a", 0, 0, 0.6498], ["Ti", "2b", 0, 0.5, 0.2718], ["Ti", "4d", 0, 0.3067, 0.521], ["Ti", "4d", 0, 0.3442, 0.9879], ["Co", "2b", 0, 0.5, 0.7398], ["Co", "8e", 0.2485, 0.254, 0.2571]]}}, "values": {"formation_energy_eV_per_atom": -0.167, "energy_above_hull_meV_per_atom": 147, "cohesive_energy_eV_per_atom": 4.94, "band_gap_eV": 0.0, "states_at_fermi_level_per_eV_per_atom": 1.04, "unenhanced_sommerfeld_coefficient_mJ_per_K2_per_mol_of_atoms": 2.44, "density_g_per_cm3": 6.31, "volume_Å3_per_atom": 14.58, "magnetic_order": "antiferromagnetic", "kind_of_order_is_decided_in_this_method": false, "net_moment_μB_per_formula_unit": 0.0, "dimensions_of_bonding": 3, "is_polar": true, "nearest_neighbours_Å": {"Ti–Co": 2.46, "Co–Co": 2.5, "Zr–Ti": 2.85}, "neighbours": {"Zr": "10 Ti at 2.85 to 3.19 Å and 10 Co (6 at 3.27 and 4 at 3.35 Å)", "Ti1": "6 Co (4 at 2.59 and 2 at 2.65 Å), 7 Ti (1 at 2.74, 2 at 3.11 and 4 at 3.19 Å) and 1 Zr at 2.85 Å", "Ti2": "4 Co at 2.68 Å, 9 Ti at 2.74 to 3.17 Å and 1 Zr at 3.05 Å", "Ti3": "4 Co at 2.50 Å, 6 Ti (2 at 2.73, 2 at 2.76 and 2 at 2.80 Å) and 2 Zr at 3.19 Å [distorted icosahedron]", "Ti4": "5 Co (2 at 2.46, 1 at 2.55 and 2 at 2.63 Å), 6 Ti at 2.73 to 3.41 Å and 2 Zr at 3.06 Å", "Ti5": "5 Co (2 at 2.53, 1 at 2.56 and 2 at 2.73 Å), 8 Ti at 2.71 to 3.19 Å and 1 Zr at 2.99 Å", "Co1": "4 Co at 2.53 Å, 6 Ti (2 at 2.55, 2 at 2.56 and 2 at 2.65 Å) and 2 Zr at 3.27 Å [distorted icosahedron]", "Co2": "7 Ti at 2.46 to 2.73 Å, 3 Co (1 at 2.50, 1 at 2.53 and 1 at 2.56 Å) and 2 Zr at 3.27 and 3.35 Å [distorted icosahedron]"}, "lowest_mixture_of_other_formulas": [{"formula": "TiCo", "space_group": "Pm-3m", "share_of_atoms": 0.769, "formation_energy_eV_per_atom": -0.408, "structure_is_from": "the Materials Project"}, {"formula": "Ti", "share_of_atoms": 0.154}, {"formula": "Zr", "share_of_atoms": 0.077}], "energy_above_that_mixture_meV_per_atom": 147}, "notes_on_the_results": {"notes": ["The magnetic order is undecided, since the lowest states are too close to rank with confidence."]}, "run_times": {"relaxation_and_ground_state": ["The learned potential PET-OMat, first guess at the structure, which DFT may not use (13 atoms): 9 s on 4 vCPUs (AMD EPYC).", "r²SCAN single point, 2 runs (13 atoms, spin-polarised): 2.2 min (160 k-points, light settings) and 3.7 min (45 k-points) on 4 vCPUs (AMD EPYC).", "r²SCAN relaxation, 3 runs (spin-polarised): from 31 s (13 atoms, 180 k-points, 5 steps) to 69 s (26 atoms, 90 k-points, 6 steps) on 16 vCPUs (AMD EPYC), summing to 2.7 min.", "r²SCAN single point, 5 runs (13 atoms): from 18 s (160 k-points, light settings) to 54 s (160 k-points, spin-polarised, light settings) on 4 vCPUs (AMD EPYC), summing to 3.1 min.", "r²SCAN single point, 15 runs (spin-polarised): from 30 s (13 atoms, 160 k-points, light settings) to 93 s (26 atoms, 250 k-points) on 16 vCPUs (AMD EPYC), summing to 14 min.", "r²SCAN single point with band energies (26 atoms, 250 k-points, bands at 116 k-points, spin-polarised): 3.0 min on 16 vCPUs (AMD EPYC).", "Together these used 5.7 vCPU-hours."]}}